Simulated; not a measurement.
{"formula": "Co", "space_group": "P6_3/mmc", "property": "optical response and colour of a metal", "method": {"name": "r²SCAN", "program": "dft", "known_error": "In our tests on 21 metals, its reflectance near 633 nm missed the measured one by 4 percentage points in the median, but by 19 to 28 in copper, TiN and AuAl₂, and in an earlier test by 38 in VN."}, "notes": ["The spectrum is that of independent particles, without local fields or spin–orbit coupling. The free electrons' damping isn't calculated, but taken as 0.1 eV. The transitions between bands are smeared by 0.1 eV, and their lifetimes, which would smooth peaks and dips, are left out.", "A reflectance is a flat surface's at normal incidence, and the colour is that of its mirror reflection in daylight. They and ε are means over polarisations. The film is free-standing and has that mean ε, and the sunlight is AM1.5G. The sphere is far smaller than the wavelength, and a value for a range is a mean over photon energy.", "These are the figures of the magnetic order that is given, and can change much with that order. The plasma energy and colour can be far off if the moments are false.", "The lowest plasmon is taken as the first energy at which ε₁ rises through zero with an ε₂ under 2, or under 5 if that zero is sharp. The strongest peak of energy loss can lie far higher.", "The remaining notes are on the crystal's structure and ground state.", "A real form can lie above another if it is made at high pressure or temperature. DFT can also misrank two forms, as r²SCAN puts rutile above anatase, and hcp Co above bcc.", "r²SCAN can give a metal moments that are too large, or that the real one lacks, and can choose the wrong order."], "values": {"unscreened_plasma_energy_of_free_electrons_eV": 7.16, "least_unscreened_plasma_energy_over_polarisations_eV": 6.95, "polarisation_of_plasmon_and_onset": "none, as they are those of the mean ε", "lowest_plasmon_eV": 6.62, "interband_onset_eV": null, "reflectance_percent": {"450 nm": 72, "550 nm": 67, "633 nm": 63, "650 nm": 63}, "permittivity_at_633_nm": {"ε1": -3.4, "ε2": 33}, "interband_ε2": {"0.5 eV": 21, "0.75 eV": 17, "1 eV": 20, "1.25 eV": 35, "1.5 eV": 38, "2 eV": 32, "3 eV": 14, "5 eV": 4.1}, "plasmonic_quality_−ε1/ε2_at_633_nm": 0.1, "colour_CIELAB": {"L*": 85, "a*": -2, "b*": -4, "C*": 4}, "sunlight_absorbed_by_an_opaque_piece_percent": 31, "daylight_through_a_10_nm_film_percent": 11, "width_of_hyperbolic_range_eV": 0.0, "absorption_of_a_small_sphere_in_water_um2_per_um3": {"400 to 700 nm": 9.3, "700 to 1350 nm": 4.0}, "mean_interband_ε2_from_800_to_2500_nm": 26}, "measured": ["Measured: plasma energy 3.97 eV (Drude fit by eye to infrared optical constants)."], "structure": {"cell": {"a": 2.471, "c": 4.018}, "sites": [["Co", "2c", "1/3", "2/3", 0.25]], "relaxed_in": "r²SCAN", "starting_structure": "a measured one from the Crystallography Open Database"}, "ground_state": {"method": "r²SCAN", "program": "dft", "energy_above_hull_meV_per_atom": 34, "magnetic_order": "ferromagnetic"}, "notes_on_the_results": {"notes": ["The free electrons' plasma energy is 7.16 eV (7.0 across c and 7.6 along c). The mean ε₁ first rises through zero at 1.17 eV, but with an ε₂ of 34 that is too damped to count as a plasmon. The lowest zero that is sharp, or has little loss, is the plasmon at 6.62 eV. By axis, the lowest plasmons are: none under 8 eV (a zero at 1.07 eV is too damped) across c and 6.57 eV (a zero at 1.35 eV is too damped) along c.", "Up to 8 eV, the mean ε₂ of the transitions between bands has local peaks of 40 at 1.4 eV and 6.6 at 7.2 eV. It is already over 1 at 0.3 eV, the lowest energy that is looked at, so no onset is given. A clear window, in which it stays under 1 just above the plasmon, is looked for only where the plasmon lies under 5 eV.", "At 633 nm, depending on the polarisation, it reflects 62% across c and 66% along c, a contrast of 4 points.", "The absorption of a small sphere of it in water has no strong, clear peak between 0.5 and 5 eV, but rises to 113 μm² per μm³ by 5 eV. The sphere's plasmon needs ε₁ near −3.5 and a small ε₂.", "From 1.07 eV to 1.34 eV, ε₁ is negative for one polarisation and positive for another, and that is the widest of several such stretches. But to count as hyperbolic it has to be larger in size than ε₂ in both, and no such range is 0.05 eV wide. Within that stretch it comes nearest at 1.16 eV, where ε is 5.2 + 38i across c and −11 + 25i along c.", "The remaining notes are on the crystal's structure and ground state.", "The crystal lies 34 meV per atom above another structure of this formula, one from the Materials Project in space group Im-3m."]}, "run_times": {"this_property": ["r²SCAN single point with independent-particle optics (2 atoms, 12,393 k-points, 18 empty bands, spin-polarised): 11 min on 4 vCPUs (AMD EPYC)."]}}